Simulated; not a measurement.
{"formula": "Sr2MgSbAs", "space_group": "Cmc2_1", "property": "infrared spectrum", "method": {"name": "r²SCAN+rVV10, from the harmonic vibrations at Γ and the Born charges, with the response to a field in r²SCAN", "program": "dft", "known_error": "In our tests of r²SCAN on 200 measured infrared and Raman lines of 41 crystals, half of the frequencies were within 1.6% and nine in ten within 7%, soft ones worst, but no intensity was compared with a measurement."}, "notes": ["By symmetry, the optical modes are 5A2, seen in Raman spectra alone; and 9A1 + 4B1 + 9B2, seen in both Raman and infrared spectra.", "Only a few kinds of bond are examined in naming a mode's motion, so it may also stretch others.", "The lines are at their harmonic, transverse frequencies. Stability away from Γ wasn't calculated. Intensities are areas, averaged over directions and for a mole of the formula as it's written. A relative one has the largest as 100, and is null where symmetry forbids the line. Brackets give the direction of the field that is absorbed. Only the main shares of the kinetic energy are given.", "The values leave out spin–orbit coupling.", "The remaining notes are on the crystal's structure and ground state.", "The gap in r²SCAN+rVV10 is typically 20 to 30% too narrow, by our tests."], "caution": "Some of these results are doubtful; see the notes after them.", "structure": {"cell": {"a": 4.555, "b": 17.025, "c": 8.041}, "sites": [["Sr", "4a", 0, 0.0393, 0], ["Sr", "4a", 0, 0.2129, 0.3603], ["Mg", "4a", 0, 0.403, 0.1572], ["Sb", "4a", 0, 0.4332, 0.7966], ["As", "4a", 0, 0.1697, 0.7377]], "relaxed_in": "r²SCAN+rVV10", "starting_structure": "a calculated one from the Open Quantum Materials Database"}, "values": {"infrared_active_lines": 22, "strongest_line_cm-1": 258, "its_intensity_km_per_mol": 247, "total_intensity_km_per_mol": 1275, "highest_polar_longitudinal_frequency_cm-1": 280, "lines": [{"frequency_cm-1": 56, "symmetry": "A1 (∥ c)", "relative_intensity": 3, "raman_active": true, "kinetic_energy": "Sr 42%, Sb 41%, As 15%"}, {"frequency_cm-1": 78, "symmetry": "A2", "relative_intensity": null, "raman_active": true, "kinetic_energy": "Sr 64%, Sb 20%"}, {"frequency_cm-1": 81, "symmetry": "B2 (∥ b)", "relative_intensity": 1, "raman_active": true, "kinetic_energy": "Sr 56%, As 24%, Sb 15%"}, {"frequency_cm-1": 87, "symmetry": "B1 (∥ a)", "relative_intensity": 3, "raman_active": true, "kinetic_energy": "Sr 71%, Sb 20%"}, {"frequency_cm-1": 88, "symmetry": "A1 (∥ c)", "relative_intensity": 0, "raman_active": true, "kinetic_energy": "Sr 60%, As 22%, Sb 17%"}, {"frequency_cm-1": 91, "symmetry": "A1 (∥ c)", "relative_intensity": 0, "raman_active": true, "kinetic_energy": "Sr 80%"}, {"frequency_cm-1": 105, "symmetry": "B2 (∥ b)", "relative_intensity": 11, "raman_active": true, "kinetic_energy": "Sr 41%, As 32%, Sb 22%"}, {"frequency_cm-1": 106, "symmetry": "A2", "relative_intensity": null, "raman_active": true, "kinetic_energy": "Sb 57%, As 35%"}, {"frequency_cm-1": 113, "symmetry": "A2", "relative_intensity": null, "raman_active": true, "kinetic_energy": "Sr 84%"}, {"frequency_cm-1": 114, "symmetry": "B2 (∥ b)", "relative_intensity": 45, "raman_active": true, "kinetic_energy": "Sb 61%, Sr 35%"}, {"frequency_cm-1": 116, "symmetry": "A2", "relative_intensity": null, "raman_active": true, "kinetic_energy": "Sr 50%, As 28%, Sb 16%"}, {"frequency_cm-1": 118, "symmetry": "B1 (∥ a)", "relative_intensity": 2, "raman_active": true, "kinetic_energy": "As 44%, Sr 25%, Sb 20%"}, {"frequency_cm-1": 120, "symmetry": "A1 (∥ c)", "relative_intensity": 4, "raman_active": true, "kinetic_energy": "Sb 63%, Sr 28%"}, {"frequency_cm-1": 123, "symmetry": "B2 (∥ b)", "relative_intensity": 0, "raman_active": true, "kinetic_energy": "Sr 60%, Sb 25%"}, {"frequency_cm-1": 132, "symmetry": "A1 (∥ c)", "relative_intensity": 35, "raman_active": true, "kinetic_energy": "Sr 58%, As 25%, Sb 16%"}, {"frequency_cm-1": 137, "symmetry": "A1 (∥ c)", "relative_intensity": 0, "raman_active": true, "kinetic_energy": "Sr 52%, As 25%, Sb 18%"}, {"frequency_cm-1": 141, "symmetry": "B1 (∥ a)", "relative_intensity": 90, "raman_active": true, "kinetic_energy": "Sr 59%, Sb 30%"}, {"frequency_cm-1": 142, "symmetry": "B2 (∥ b)", "relative_intensity": 2, "raman_active": true, "kinetic_energy": "Sb 38%, Sr 37%, As 18%"}, {"frequency_cm-1": 143, "symmetry": "B2 (∥ b)", "relative_intensity": 33, "raman_active": true, "kinetic_energy": "Sr 68%, As 29%"}, {"frequency_cm-1": 156, "symmetry": "A1 (∥ c)", "relative_intensity": 54, "raman_active": true, "kinetic_energy": "As 66%, Sr 28%"}, {"frequency_cm-1": 160, "symmetry": "B2 (∥ b)", "relative_intensity": 30, "raman_active": true, "kinetic_energy": "As 60%, Sr 38%"}, {"frequency_cm-1": 186, "symmetry": "A1 (∥ c)", "relative_intensity": 56, "raman_active": true, "kinetic_energy": "Mg 88%"}, {"frequency_cm-1": 216, "symmetry": "B2 (∥ b)", "relative_intensity": 4, "raman_active": true, "kinetic_energy": "Mg 79%, Sr 18%"}, {"frequency_cm-1": 255, "symmetry": "B2 (∥ b)", "relative_intensity": 30, "raman_active": true, "kinetic_energy": "Mg 91%"}, {"frequency_cm-1": 258, "symmetry": "B1 (∥ a)", "relative_intensity": 100, "raman_active": true, "kinetic_energy": "Mg 82%, As 17%", "motion": "stretches Mg–As"}, {"frequency_cm-1": 258, "symmetry": "A2", "relative_intensity": null, "raman_active": true, "kinetic_energy": "Mg 83%, As 17%", "motion": "stretches Mg–As"}, {"frequency_cm-1": 261, "symmetry": "A1 (∥ c)", "relative_intensity": 12, "raman_active": true, "kinetic_energy": "Mg 87%"}]}, "ground_state": {"method": "r²SCAN+rVV10", "program": "dft", "energy_above_hull_meV_per_atom": 5, "magnetic_order": "none"}, "notes_on_the_results": {"notes": ["The second strongest line, at 141 cm⁻¹, is 90% as strong as the strongest, so a small error could make them change places.", "The Born charges, as means over directions and each element's atoms, are 2.17 for Sr, 1.70 for Mg, −2.95 for Sb and −3.09 for As. A line's dipole needn't follow from the mean Born charges, since their principal values run from 1.43 to 3.08 for Sr."]}, "run_times": {"this_property": ["r²SCAN+rVV10 finite-difference Γ-point phonons with their ground state (10 atoms, 80 k-points): 96 s on 16 vCPUs (AMD EPYC).", "r²SCAN DFPT permittivity and Born charges with their ground state (10 atoms, 80 k-points, further k-points of its own for the field's response): 62 s on 16 vCPUs (AMD EPYC).", "Together these used 42 vCPU-minutes."]}}